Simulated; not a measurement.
{"series": "Wet etching by HF, with 4 further water molecules: Si(OH)₃ bound to N", "what_changes": "the group that leaves", "about": "These values are gathered from the members' own records, and the series may have further members that aren't given here. A pair of members is compared in the methods that have both. The methods disagree on it if two put it in opposite orders, each by more than any stated margin, and it's otherwise too close to tell if one is within that margin. Signs are counted likewise. A percentage is null where the mean size is within the margin. Agreement between methods doesn't show that they're right.", "quantities": [{"quantity": "the free-energy barrier at 25 °C, in kJ/mol, as the largest rise from the separate reactants, their complex or an intermediate", "methods_and_checks": ["Each cluster is a free molecule, whose name gives the bond that breaks after a dash, or as atoms 1 and 2 of its SMILES, and one step's rate isn't a film's etch rate. The functionals' values are def2-TZVPD single points by PySCF 2.15.1, in SMD water unless another continuum is named, on B3LYP-D4's structures, which a learned potential proposed, and with B3LYP-D4's vibrations. Any CCSD(T) is Psi4 1.11's DLPNO, with MP2's correction to the basis limit and ωB97M-V's solvation. The separate reactants are the cluster alone, and the etchant with its waters, each at 1 mol/L but for water, which is pure. Every method's barrier is along the path whose top is the lowest found by ωB97M-V, though it may start from a minimum beside that path, and every method's highest free energy is on that same path, which needn't be the lowest by the other methods. These calculations missed their check against measurements. ωB97M-V's barriers are 13 kJ/mol (17%) off on average for molecules in water, and order 49 of 53 clearly different pairs rightly, but its differences are about as far off as the measured ones are large. Against films' etch rates it's 27 kJ/mol (30%) off for Si, Ge and their compounds, and 44 (54%) too low for metals' oxides. It orders only 24 of 35 clear pairs of films rightly, and wrongly makes nitride faster than silica in dilute HF, and Ge slower than Si in H₂O₂."], "members": [{"member": "Si(OH)₃–NH₂", "note": "Associative.", "ωB97M-V": 15.7, "PBE0-D3(BJ)": 19.5, "r²SCAN-D4": 15.8, "LC-ωPBE-D3(BJ)": 22.8, "CCSD(T)": 15.8, "ωB97M-V in C-PCM": 14.4}, {"member": "Si(OH)₃–NHSiH₃", "note": "Associative.", "ωB97M-V": 50.5, "PBE0-D3(BJ)": 55.2, "ωB97M-V in C-PCM": 53.4}]}, {"quantity": "the path's highest free energy above the separate reactants at 25 °C, in kJ/mol", "methods_and_checks": ["Each cluster is a free molecule, whose name gives the bond that breaks after a dash, or as atoms 1 and 2 of its SMILES, and one step's rate isn't a film's etch rate. The functionals' values are def2-TZVPD single points by PySCF 2.15.1, in SMD water unless another continuum is named, on B3LYP-D4's structures, which a learned potential proposed, and with B3LYP-D4's vibrations. Any CCSD(T) is Psi4 1.11's DLPNO, with MP2's correction to the basis limit and ωB97M-V's solvation. The separate reactants are the cluster alone, and the etchant with its waters, each at 1 mol/L but for water, which is pure. Every method's barrier is along the path whose top is the lowest found by ωB97M-V, though it may start from a minimum beside that path, and every method's highest free energy is on that same path, which needn't be the lowest by the other methods. These calculations missed their check against measurements. ωB97M-V's barriers are 13 kJ/mol (17%) off on average for molecules in water, and order 49 of 53 clearly different pairs rightly, but its differences are about as far off as the measured ones are large. Against films' etch rates it's 27 kJ/mol (30%) off for Si, Ge and their compounds, and 44 (54%) too low for metals' oxides. It orders only 24 of 35 clear pairs of films rightly, and wrongly makes nitride faster than silica in dilute HF, and Ge slower than Si in H₂O₂."], "members": [{"member": "Si(OH)₃–NH₂", "ωB97M-V": 10.1, "PBE0-D3(BJ)": 13.1, "r²SCAN-D4": 0.4, "LC-ωPBE-D3(BJ)": 14.3, "CCSD(T)": 15.8, "ωB97M-V in C-PCM": 14.4}, {"member": "Si(OH)₃–NHSiH₃", "ωB97M-V": 50.5, "PBE0-D3(BJ)": 55.2, "ωB97M-V in C-PCM": 53.4}]}, {"quantity": "the free energy of the whole reaction with the neutral reagent, between separate molecules with no explicit water at 25 °C, in kJ/mol", "methods_and_checks": ["Each cluster is a free molecule, whose name gives the bond that breaks after a dash, or as atoms 1 and 2 of its SMILES, and one step's rate isn't a film's etch rate. The functionals' values are def2-TZVPD single points by PySCF 2.15.1, in SMD water unless another continuum is named, on B3LYP-D4's structures, which a learned potential proposed, and with B3LYP-D4's vibrations. Any CCSD(T) is Psi4 1.11's DLPNO, with MP2's correction to the basis limit and ωB97M-V's solvation. The separate reactants are the cluster alone, and the etchant with its waters, each at 1 mol/L but for water, which is pure.", "Against eight measured equilibria, ωB97M-V's net reactions are 28 kJ/mol (109%) too favourable for the four in which HF replaces a borate's OH, and 6 (47%) off on average for the rest.", "Against the NBS tables (Wagman et al., J. Phys. Chem. Ref. Data 11, Suppl. 2, 1982), ωB97M-V in SMD hydrates a lone HF 14 kJ/mol (43%) too weakly, and a water 4 kJ/mol (16%) too strongly, which by itself makes the side with HF too high."], "members": [{"member": "Si(OH)₃–NH₂", "ωB97M-V": -78.5, "PBE0-D3(BJ)": -75.1, "r²SCAN-D4": -83.5, "LC-ωPBE-D3(BJ)": -74.2, "CCSD(T)": -80.0, "ωB97M-V in C-PCM": -81.8}, {"member": "Si(OH)₃–NHSiH₃", "ωB97M-V": -71.6, "PBE0-D3(BJ)": -68.0, "r²SCAN-D4": -76.7, "LC-ωPBE-D3(BJ)": -66.6, "CCSD(T)": -71.5, "ωB97M-V in C-PCM": -73.3}], "agreement": {"margin": 4.0, "all methods": {"on_each_member's_sign": {"agree": 2, "disagree": 0}, "on_each_pair's_order": {"agree": 1, "disagree": 0}}, "PBE0-D3(BJ) against ωB97M-V": {"on_each_member's_sign": {"agree": 2, "disagree": 0}, "on_each_pair's_order": {"agree": 1, "disagree": 0}, "mean_difference": 3.5, "mean_absolute_difference_as_percent_of_the_mean_size": 4.7, "mean_absolute_difference_in_changes_between_members_as_percent_of_their_mean_size": 2.9}, "r²SCAN-D4 against ωB97M-V": {"on_each_member's_sign": {"agree": 2, "disagree": 0}, "on_each_pair's_order": {"agree": 1, "disagree": 0}, "mean_difference": -5.05, "mean_absolute_difference_as_percent_of_the_mean_size": 6.7, "mean_absolute_difference_in_changes_between_members_as_percent_of_their_mean_size": 1.4}, "LC-ωPBE-D3(BJ) against ωB97M-V": {"on_each_member's_sign": {"agree": 2, "disagree": 0}, "on_each_pair's_order": {"agree": 1, "disagree": 0}, "mean_difference": 4.65, "mean_absolute_difference_as_percent_of_the_mean_size": 6.2, "mean_absolute_difference_in_changes_between_members_as_percent_of_their_mean_size": 10.1}, "CCSD(T) against ωB97M-V": {"on_each_member's_sign": {"agree": 2, "disagree": 0}, "on_each_pair's_order": {"agree": 1, "disagree": 0}, "mean_difference": -0.7, "mean_absolute_difference_as_percent_of_the_mean_size": 1.1, "mean_absolute_difference_in_changes_between_members_as_percent_of_their_mean_size": 23.2}, "ωB97M-V in C-PCM against ωB97M-V": {"on_each_member's_sign": {"agree": 2, "disagree": 0}, "on_each_pair's_order": {"agree": 1, "disagree": 0}, "mean_difference": -2.5, "mean_absolute_difference_as_percent_of_the_mean_size": 3.3, "mean_absolute_difference_in_changes_between_members_as_percent_of_their_mean_size": 23.2}}}]}